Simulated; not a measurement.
{"formula": "KGdPdO3", "space_group": "C2/m", "property": "Bader charges", "method": {"name": "r²SCAN, with Bader's analysis of the density", "program": "our DFT code", "known_error": "In our tests on over 100 crystals, our DFT code's and VASP's mean charges of an element differed by 0.01 e in the median, and by about 0.3 e at most, in perchlorates, where our DFT code's match a calculation with all the electrons."}, "notes": ["Sites are numbered by element in the order of the structure's list, and are given only where an element's atoms differ by 0.05 e or more.", "A Bader charge is not an oxidation state: in a salt it's usually smaller, and in an alloy it also counts how the atoms share the space.", "Our own script averages the atoms' charges, and gives any maximum of the density on a bond between two like atoms of a non-metal or metalloid to those atoms.", "The remaining notes are on the crystal's structure and ground state.", "r²SCAN can choose the wrong magnetic order, or give one to a crystal that really has none."], "values": {"mean_charges_e": {"K": 0.82, "Gd": 2.12, "Pd": 0.76, "O": -1.23}, "charges_of_unlike_sites_e": {"O1": -1.16, "O2": -1.29, "O3": -1.25}, "mean_basin_volumes_Å3": {"K": 18.5, "Gd": 14.6, "Pd": 16.9, "O": 13.5}}, "structure": {"cell": {"a": 13.033, "b": 3.908, "c": 7.337, "beta": 104.48}, "sites": [["K", "4i", 0.1436, 0, 0.0635], ["Gd", "4i", 0.15, 0, 0.5768], ["Pd", "4i", 0.4929, 0, 0.7245], ["O", "4i", 0.0064, 0, 0.3115], ["O", "4i", 0.3293, 0, 0.6319], ["O", "4i", 0.3471, 0, 0.2268]], "relaxed_in": "r²SCAN", "starting_structure": "a measured one from the Crystallography Open Database"}, "ground_state": {"method": "r²SCAN", "program": "our DFT code", "energy_above_hull_meV_per_atom": 6, "magnetic_order": "antiferromagnetic"}, "notes_on_the_results": {"notes": ["The remaining notes are on the crystal's structure and ground state.", "At its size, the gap in r²SCAN is typically 20 to 40% too narrow, by our tests, and can be under half the real one."]}, "run_times": {"this_property": ["Our DFT code, r²SCAN single point with Bader charges (12 atoms, 225 k-points, spin-polarised): 45 s on 16 vCPUs (AMD EPYC)."]}}